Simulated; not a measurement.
{"series": "Permittivity and gap: rutile TiO₂ with 1 M for Ti and 1 N for O in 16 formula units, in the lowest arrangement found, stress-free", "what_changes": "M", "about": "These values are gathered from the members' own records, and the series may have further members that aren't given here. A pair of members is compared in the methods that have both. The methods disagree on it if two put it in opposite orders, each by more than any stated margin, and it's otherwise too close to tell if one is within that margin. Signs are counted likewise. A percentage is null where the mean size is within the margin. Agreement between methods doesn't show that they're right.", "quantities": [{"quantity": "1000 over the mean static permittivity", "methods_and_checks": ["DFT in VASP at 0 K, in small ordered cells, from structures that the learned potential PET-MAD proposed. Each functional has its own relaxations. A ferroelectric cell's permittivity is that of one frozen domain. So a dopant or strain that makes it more polar can lower it here, and yet raise it at room temperature, by bringing the Curie point nearer. No such permittivity has a check against measurements. Of the checks against measurements that bear on such cells, r²SCAN+rVV10 passed 1 and missed 3, as the members' records say. It missed the check of changes with doping and alloying. A doped cell is one arrangement in one shape of cell, either of which can decide the sign of a change. Undoped rutile TiO₂ is much too soft here. Its permittivity in r²SCAN+rVV10 is about 270 along a and 440 along c, against a measured 90 and 167 at room temperature, and 115 and 251 at 4 K (Samara and Peercy). So it probably turns polar too readily with strain or dopants. In PBEsol even the stress-free crystal distorts, by its vibration at (½, ½, ¼), which the real one doesn't."], "members": [{"member": "P", "note": "By formal charges, its ions' shifts give a polarisation in µC/cm² of 32 in r²SCAN+rVV10, 32.4 in PBEsol and 32.7 in the LDA. Its own record lists a doubt.", "r²SCAN+rVV10": 10.4, "PBEsol": 8.5, "LDA": 11.2}, {"member": "Sb", "note": "By formal charges, its ions' shifts give a polarisation in µC/cm² of 3.9 in r²SCAN+rVV10, 6.4 in PBEsol and 2.5 in the LDA. Its own record lists a doubt.", "r²SCAN+rVV10": 2.2, "PBEsol": 3.4, "LDA": 4.0}, {"member": "Ta", "note": "By formal charges, its ions' shifts give a polarisation in µC/cm² of 4.3 in r²SCAN+rVV10, 6.6 in PBEsol and 2.4 in the LDA. Its own record lists a doubt.", "r²SCAN+rVV10": 3.5, "PBEsol": 2.2, "LDA": 4.0}, {"member": "V", "note": "By formal charges, its ions' shifts give a polarisation in µC/cm² of 11.9 in r²SCAN+rVV10, 17.6 in PBEsol and 11.5 in the LDA. Its own record lists a doubt.", "r²SCAN+rVV10": 4.1, "PBEsol": 4.3, "LDA": 5.4}], "agreement": {"margin": 0.3, "all methods": {"on_each_member's_sign": {"agree": 4, "disagree": 0}, "on_each_pair's_order": {"agree": 5, "disagree": 1}}, "PBEsol against r²SCAN+rVV10": {"on_each_member's_sign": {"agree": 4, "disagree": 0}, "on_each_pair's_order": {"agree": 5, "disagree": 1}, "mean_difference": -0.45, "mean_absolute_difference_as_percent_of_the_mean_size": 22.8, "mean_absolute_difference_in_changes_between_members_as_percent_of_their_mean_size": 42.9}, "LDA against r²SCAN+rVV10": {"on_each_member's_sign": {"agree": 4, "disagree": 0}, "on_each_pair's_order": {"agree": 5, "disagree": 0, "too_close_to_tell": 1}, "mean_difference": 1.1, "mean_absolute_difference_as_percent_of_the_mean_size": 21.8, "mean_absolute_difference_in_changes_between_members_as_percent_of_their_mean_size": 17.5}}}, {"quantity": "the permittivity between fields of ±1 MV/cm along the most polarisable axis", "methods_and_checks": ["DFT in VASP at 0 K, in small ordered cells, from structures that the learned potential PET-MAD proposed. Each functional has its own relaxations. Of the checks against measurements that bear on such cells, r²SCAN+rVV10 passed none and missed 1, as the members' records say. A doped cell is one arrangement in one shape of cell, either of which can decide the sign of a change."], "members": [{"member": "P", "note": "Its own record lists a doubt.", "r²SCAN+rVV10": 139.0, "PBEsol": 175.0, "LDA": 131.0}, {"member": "Sb", "note": "The field switches it in PBEsol. Its own record lists a doubt.", "r²SCAN+rVV10": 259.0, "PBEsol": 325.0, "LDA": 236.0}, {"member": "Ta", "note": "Its own record lists a doubt.", "r²SCAN+rVV10": 264.0, "PBEsol": 349.0, "LDA": 240.0}, {"member": "V", "note": "The field switches it in PBEsol. Its own record lists a doubt.", "r²SCAN+rVV10": 249.0, "PBEsol": 326.0, "LDA": 223.0}], "agreement": {"margin": 7.2, "all methods": {"on_each_member's_sign": {"agree": 4, "disagree": 0}, "on_each_pair's_order": {"agree": 4, "disagree": 0, "too_close_to_tell": 2}}, "PBEsol against r²SCAN+rVV10": {"on_each_member's_sign": {"agree": 4, "disagree": 0}, "on_each_pair's_order": {"agree": 4, "disagree": 0, "too_close_to_tell": 2}, "mean_difference": 66.0, "mean_absolute_difference_as_percent_of_the_mean_size": 29.0, "mean_absolute_difference_in_changes_between_members_as_percent_of_their_mean_size": 41.0}, "LDA against r²SCAN+rVV10": {"on_each_member's_sign": {"agree": 4, "disagree": 0}, "on_each_pair's_order": {"agree": 5, "disagree": 0, "too_close_to_tell": 1}, "mean_difference": -20.2, "mean_absolute_difference_as_percent_of_the_mean_size": 8.9, "mean_absolute_difference_in_changes_between_members_as_percent_of_their_mean_size": 14.3}}}, {"quantity": "the gap, in eV", "methods_and_checks": ["DFT in VASP at 0 K, in small ordered cells, from structures that the learned potential PET-MAD proposed. Each functional has its own relaxations, but for the hybrids and any G₀W₀, which are on the r²SCAN+rVV10 structures. Of the checks against measurements that bear on such cells, HSE06 passed 1 and missed none, as the members' records say. A doped cell is one arrangement in one shape of cell, either of which can decide the sign of a change."], "members": [{"member": "P", "note": "Its own record lists a doubt.", "r²SCAN+rVV10": 2.31, "PBEsol": 1.96, "LDA": 1.94, "HSE06": 3.47, "dielectric-dependent hybrid": 3.24}, {"member": "Sb", "note": "Its own record lists a doubt.", "r²SCAN+rVV10": 1.96, "PBEsol": 1.65, "LDA": 1.59, "HSE06": 3.03, "dielectric-dependent hybrid": 2.73}, {"member": "Ta", "note": "Its own record lists a doubt.", "r²SCAN+rVV10": 2.06, "PBEsol": 1.79, "LDA": 1.7, "HSE06": 3.13, "dielectric-dependent hybrid": 2.83}, {"member": "V", "note": "Its own record lists a doubt.", "r²SCAN+rVV10": 1.96, "PBEsol": 1.68, "LDA": 1.6, "HSE06": 3.18, "dielectric-dependent hybrid": 2.77}], "agreement": {"margin": 0.02, "all methods": {"on_each_member's_sign": {"agree": 4, "disagree": 0}, "on_each_pair's_order": {"agree": 4, "disagree": 1, "too_close_to_tell": 1}}, "PBEsol against r²SCAN+rVV10": {"on_each_member's_sign": {"agree": 4, "disagree": 0}, "on_each_pair's_order": {"agree": 5, "disagree": 0, "too_close_to_tell": 1}, "mean_difference": -0.303, "mean_absolute_difference_as_percent_of_the_mean_size": 14.6, "mean_absolute_difference_in_changes_between_members_as_percent_of_their_mean_size": 23.5}, "LDA against r²SCAN+rVV10": {"on_each_member's_sign": {"agree": 4, "disagree": 0}, "on_each_pair's_order": {"agree": 5, "disagree": 0, "too_close_to_tell": 1}, "mean_difference": -0.365, "mean_absolute_difference_as_percent_of_the_mean_size": 17.6, "mean_absolute_difference_in_changes_between_members_as_percent_of_their_mean_size": 3.5}, "HSE06 against r²SCAN+rVV10": {"on_each_member's_sign": {"agree": 4, "disagree": 0}, "on_each_pair's_order": {"agree": 4, "disagree": 1, "too_close_to_tell": 1}, "mean_difference": 1.13, "mean_absolute_difference_as_percent_of_the_mean_size": 54.5, "mean_absolute_difference_in_changes_between_members_as_percent_of_their_mean_size": 47.0}, "dielectric-dependent hybrid against r²SCAN+rVV10": {"on_each_member's_sign": {"agree": 4, "disagree": 0}, "on_each_pair's_order": {"agree": 5, "disagree": 0, "too_close_to_tell": 1}, "mean_difference": 0.82, "mean_absolute_difference_as_percent_of_the_mean_size": 39.6, "mean_absolute_difference_in_changes_between_members_as_percent_of_their_mean_size": 45.2}}}]}